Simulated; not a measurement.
{"formula": "SrAuInGa2", "space_group": "Imm2", "property": "Bader charges", "method": {"name": "r²SCAN, with Bader's analysis of the density", "program": "our DFT code", "known_error": "In our tests on over 100 crystals, our DFT code's and VASP's mean charges of an element differed by 0.01 e in the median, and by about 0.3 e at most, in perchlorates, where our DFT code's match a calculation with all the electrons."}, "notes": ["Sites are numbered by element in the order of the structure's list, and are given only where an element's atoms differ by 0.05 e or more.", "A Bader charge is not an oxidation state: in a salt it's usually smaller, and in an alloy it also counts how the atoms share the space.", "Our own script averages the atoms' charges, and gives any maximum of the density on a bond between two like atoms of a non-metal or metalloid to those atoms.", "Electrons between the atoms, as in an electride, count as an atom's unless the density has a maximum there.", "The values leave out spin–orbit coupling."], "values": {"mean_charges_e": {"Sr": 1.42, "Au": -1.22, "In": 0.16, "Ga": -0.18}, "charges_of_unlike_sites_e": {"Ga1": -0.34, "Ga2": -0.03}, "mean_basin_volumes_Å3": {"Sr": 19.6, "Au": 28.8, "In": 23.0, "Ga": 21.3}}, "structure": {"cell": {"a": 4.431, "b": 4.436, "c": 11.586}, "sites": [["Sr", "2a", 0, 0, 0], ["Au", "2a", 0, 0, 0.3902], ["In", "2b", 0, 0.5, 0.7485], ["Ga", "2a", 0, 0, 0.6093], ["Ga", "2b", 0, 0.5, 0.2519]], "relaxed_in": "r²SCAN", "starting_structure": "a calculated one from the Alexandria database"}, "ground_state": {"method": "r²SCAN", "program": "our DFT code", "energy_above_hull_meV_per_atom": 15, "magnetic_order": "none"}, "run_times": {"this_property": ["Our DFT code, r²SCAN single point with Bader charges (5 atoms, 864 k-points): 44 s on 4 vCPUs (AMD EPYC)."]}}